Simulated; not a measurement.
{"formula": "Y5Pb3", "space_group": "P6_3/mcm", "property": "relaxed structure and ground state", "method": {"name": "LDA", "program": "dft", "in_general": "The crystal is relaxed with density functional theory in a plane-wave PAW code, using LDA, the local density approximation, with spin. DFT starts from a learned potential's guess (PET-MAD or PET-OMat) where that lies near the starting structure, and from the starting structure too where the guess goes far. A few collinear magnetic orders are tried wherever a moment survives, and the relaxation keeps the starting symmetry unless such an order lowers it. All this is at 0 K, for perfectly ordered crystals, without zero-point energy, spin–orbit coupling, a Hubbard U or long-range dispersion forces.", "caveats": ["Its PAW files were made for PBE, and in tests two programs' LDA formation energies typically differed by 0.01 eV per atom, and by 0.02 in oxides."]}, "values": {"volume_Å3_per_atom": 27.54, "density_g_per_cm3": 8.04, "formation_energy_eV_per_atom": -0.684, "band_gap_eV": 0.0, "magnetic_order": "none"}, "structure": {"cell": {"a": 8.863, "c": 6.476}, "sites": [["Y", "4d", "1/3", "2/3", 0], ["Y", "6g", 0.2381, 0, 0.25], ["Pb", "6g", 0.6055, 0, 0.25]], "relaxed_in": "LDA", "starting_structure": "a calculated one from the Materials Project", "before_relaxation": {"space_group": "P6_3/mcm", "cell": {"a": 9.034, "c": 6.658}, "sites": [["Y", "4d", "1/3", "2/3", 0], ["Y", "6g", 0.2389, 0, 0.25], ["Pb", "6g", 0.6065, 0, 0.25]]}}, "notes_on_the_results": {"notes": ["Relaxed Y₅Pb₃: space group P6_3/mcm, 16 atoms in the primitive cell, 27.54 Å³ per atom, 8.04 g/cm³", "Neighbours: Y1 has 6 Pb at 3.17 Å and 8 Y (2 at 3.24 and 6 at 3.82 Å). Y2 has 5 Pb (2 at 3.05, 1 at 3.26 and 2 at 3.52 Å) and 10 Y (2 at 3.65, 4 at 3.82 and 4 at 3.86 Å). Pb has 9 Y at 3.05 to 3.52 Å and 2 Pb at 3.74 Å.", "Formation energy: −0.684 eV per atom, from hcp Y (space group P6_3/mmc) and fcc Pb (space group Fm-3m).", "Magnetism: no moments. No lower state came from starting with parallel or opposed spins.", "Band gap (LDA): none, so it is a metal. The density of states at the Fermi level, averaged over about 0.1 eV, is 0.57 per eV per atom."]}, "run_times": {"this_calculation": ["LDA single point, 9 runs (16 atoms): from 8 s (96 k-points, light settings) to 26 s (96 k-points, spin-polarised, light settings) on 4 vCPUs (AMD EPYC), summing to 2.6 min.", "LDA single point, 2 runs (32 atoms, 48 k-points, spin-polarised, light settings): 16 to 17 s each on 16 vCPUs (AMD EPYC).", "LDA relaxation (16 atoms, 150 k-points, 5 steps): 7 s on 16 vCPUs (AMD EPYC).", "LDA single point with band energies (16 atoms, 150 k-points, bands at 68 k-points): 8 s on 16 vCPUs (AMD EPYC).", "Together these used 23 vCPU-minutes."]}}